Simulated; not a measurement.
{"formula": "PdSnTe3", "space_group": "P2_1/m", "property": "Mössbauer parameters", "of": {"nucleus": "119Sn"}, "method": {"name": "r²SCAN+rVV10", "program": "dft", "known_error": "In our tests its isomer shifts missed 27 measured ones by 0.12 mm/s on average, and its splittings were typically a quarter off, and too large for tin(II)."}, "notes": ["The parameters are for atoms at rest. Velocities are for the γ ray of 23.87 keV. The splitting has the sign of eQVzz, for the excited level's tabulated quadrupole moment Q of −132 mb (Stone, IAEA, INDC(NDS)-0833, 2021).", "The isomer shift is against CaSnO₃ or SnO₂, from the density at the nucleus by a straight line that is fitted to the measured shifts of 27 sites. How well it ranks similar crystals hasn't been tested.", "Spin–orbit coupling is left out, which can move the gradients at and beside Sn and Te. In our tests it moved some heavy elements' by next to nothing, and Bi's in Bi₂Se₃ by over half."], "structure": {"cell": {"a": 6.916, "b": 4.072, "c": 10.466, "beta": 99.26}, "sites": [["Pd", "2e", 0.2475, 0.25, 0.496], ["Sn", "2e", 0.3133, 0.25, 0.8708], ["Te", "2e", 0.5589, 0.25, 0.3657], ["Te", "2e", 0.7506, 0.25, 0.939], ["Te", "2e", 0.95, 0.25, 0.6347]], "relaxed_in": "r²SCAN+rVV10", "starting_structure": "a calculated one from the Alexandria database"}, "values": {"sites": {"Sn": {"isomer_shift_mm_per_s": 3.04, "quadrupole_splitting_mm_per_s": -0.31, "Vzz_1e21_V_per_m2": 3.56, "asymmetry": 0.6, "Vzz_axis": "at 68° to its shortest bond (to Te)"}}}, "ground_state": {"method": "r²SCAN+rVV10", "program": "dft", "energy_above_hull_meV_per_atom": 71, "magnetic_order": "none"}, "notes_on_the_results": {"notes": ["By Löwdin's projections, Sn's valence shell holds 1.77 s and 2.09 p electrons, of which the p orbital along the axis of Vzz holds 0.67 electrons, and the two across it 0.71 each on average. These counts move charge from anions to cations, so they compare only between sites with like neighbours, and to about 0.03 electron. In our tests an imbalance of under 0.2 electron followed the gradient poorly. In a few test crystals an s electron was worth about +3.6 mm/s of shift, and a p electron −0.4."]}, "run_times": {"this_property": ["r²SCAN+rVV10 single point with electric field gradients, 2 runs (10 atoms): 33 s (648 k-points) and 80 s (1,320 k-points) on 16 vCPUs (Intel Xeon).", "r²SCAN+rVV10 single point (10 atoms, 288 k-points): 30 s on 16 vCPUs (Intel Xeon).", "Together these used 38 vCPU-minutes."]}}